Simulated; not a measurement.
{"formula": "Pb7O4(BO3)Br3", "space_group": "C2/c", "property": "the band gap in LAK, TASK, mTASK or HLE17, semilocal stand-ins for a hybrid", "method": {"name": "a meta-GGA made for gaps, starting from the crystal as relaxed in r²SCAN", "program": "VASP 6.6.1", "settings": {"functional": "TASK"}, "run_in": "TASK", "in_general": "Each meta-GGA is self-consistent on the ground state's structure and magnetic order, without spin–orbit coupling. Against measured gaps, our mean signed errors for s–p semiconductors and for insulators over 4.5 eV were: TASK +0.1 and −0.5 eV, mTASK +0.4 and +0.5, LAK −0.2 and −2.4, HLE17 −0.3 and −1.7, and r²SCAN −0.6 and −2.5. All were low for oxides with empty d shells, and TASK averaged −0.7 in oxides and fluorides. VASP gives the levels, and our own scripts find the band edges. Any check in GPAW calls Libxc through a wrapper of our own for LAK and HLE17, and makes some of its PAW files afresh.", "caveats": ["With Tl, Pb or Bi, TASK's gaps lay 0.9 eV over the measured ones on average in our 15 tests, partly for want of spin–orbit coupling."]}, "notes": ["With Tl, Pb or Bi, TASK's gaps lay 0.9 eV over the measured ones on average in our 15 tests, partly for want of spin–orbit coupling."], "structure": {"cell": {"a": 16.476, "b": 8.943, "c": 21.545, "beta": 98.27}, "sites": [["Pb", "8f", 0.0316, 0.1526, 0.9477], ["Pb", "8f", 0.0387, 0.2394, 0.1138], ["Pb", "8f", 0.1109, 0.461, 0.5147], ["Pb", "8f", 0.115, 0.368, 0.6816], ["Pb", "8f", 0.1424, 0.2312, 0.283], ["Pb", "8f", 0.1885, 0.0654, 0.5773], ["Pb", "8f", 0.2315, 0.1677, 0.8543], ["B", "8f", 0.2173, 0.0039, 0.7143], ["O", "8f", 0.0155, 0.3468, 0.0187], ["O", "8f", 0.065, 0.0445, 0.0496], ["O", "8f", 0.1019, 0.2614, 0.5884], ["O", "8f", 0.1424, 0.4222, 0.1234], ["O", "8f", 0.1901, 0.1066, 0.1717], ["O", "8f", 0.2289, 0.031, 0.2776], ["O", "8f", 0.2317, 0.1463, 0.6945], ["Br", "4c", 0.25, 0.25, 0], ["Br", "4e", 0, 0.9641, 0.25], ["Br", "8f", 0.0737, 0.4627, 0.8491], ["Br", "8f", 0.1694, 0.1397, 0.4152]], "relaxed_in": "r²SCAN", "starting_structure": "a measured one from the Crystallography Open Database"}, "values": {"band_gap_in_TASK_in_eV": 3.29, "excess_of_the_least_direct_gap_over_the_band_gap_in_TASK_in_eV": 0.02}, "notes_on_the_results": {"notes": ["Band gap in TASK, by VASP, on the structure that r²SCAN gave: 3.29 eV, indirect, from a point near k = (0.14, 0.34, −0.03) to Γ. At their nearest, the two edges' k-points lie 0.24 Å⁻¹ apart. The least direct gap is 3.30 eV, at Γ. Here k is in the reciprocal axes of the conventional cell.", "Band gap in r²SCAN itself, by our DFT code in the ground state: 2.31 eV, indirect, from a point near k = (0.13, 0.4, 0) to Γ."]}, "run_times": {"this_calculation": ["VASP, TASK ground state and band-edge search (72 atoms, 9 k-points): 4.3 h on 16 vCPUs (AMD EPYC)."]}}